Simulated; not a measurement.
{"formula": "NiAu6Zn12", "space_group": "R-3m", "property": "electric field gradients and quadrupole couplings", "method": {"name": "r²SCAN", "program": "our DFT code", "known_error": "These runs use's own PAW data, which differ from the ground state's."}, "notes": ["The gradients are for atoms at rest. Vzz is the tensor's principal value of largest size. A coupling is the size of eQVzz/h, for the isotope's tabulated quadrupole moment Q (Stone, IAEA, INDC(NDS)-0833, 2021). A site's number counts its element's sites in the structure's order.", "Spin–orbit coupling is left out, which can move the gradients at and beside Au. In our tests it moved some heavy elements' by next to nothing, and Bi's in Bi₂Se₃ by over half."], "caution": "Some of these results are doubtful; see the notes after them.", "structure": {"cell": {"a": 9.991, "c": 10.383}, "sites": [["Ni", "3a", 0, 0, 0], ["Au", "18h", 0.1576, 0.8424, 0.0575], ["Zn", "18h", 0.0903, 0.9097, 0.8161], ["Zn", "18h", 0.0987, 0.9013, 0.3913]], "relaxed_in": "r²SCAN", "starting_structure": "a calculated one from the Alexandria database"}, "values": {"sites": {"Ni": {"Vzz_1e21_V_per_m2": -1.17, "asymmetry": 0.0, "isotope": "61Ni", "quadrupole_coupling_size_MHz": 4.57, "highest_NQR_line_MHz": 2.28}, "Au": {"Vzz_1e21_V_per_m2": -17.8, "asymmetry": 0.8, "Vzz_axis": "at right angles to c", "isotope": "197Au", "quadrupole_coupling_size_MHz": 236, "highest_NQR_line_MHz": 130}, "Zn1": {"Vzz_1e21_V_per_m2": -5.34, "asymmetry": 0.09, "isotope": "67Zn", "quadrupole_coupling_size_MHz": 15.8, "highest_NQR_line_MHz": 4.72}, "Zn2": {"Vzz_1e21_V_per_m2": 4.29, "asymmetry": 0.73, "isotope": "67Zn", "quadrupole_coupling_size_MHz": 12.7, "highest_NQR_line_MHz": 3.5}}}, "ground_state": {"method": "r²SCAN", "program": "our DFT code", "energy_above_hull_meV_per_atom": 73, "magnetic_order": "none"}, "notes_on_the_results": {"notes": ["By Löwdin's projections in our DFT code, Au's d orbitals hold 9.78 electrons, and dxy + dx²−y² − (dxz + dyz)/2 − dz² is +0.04, with z along the axis of Vzz. These counts move charge from anions to cations, so they compare only between sites with like neighbours, and to about 0.03 electron. A positive imbalance makes Vzz more positive, but uneven p orbitals, which aren't counted, often outweigh it.", "The gradient at Au is less sure than the known error says. Those of linear gold(I) were 11 to 38% too small, and those of square-planar gold(III) up to 1.9 mm/s off, most of all where the measured one is near zero.", "The gradient at Ni is less sure than the known error says. In our repeats of gradients over 0.3 × 10²¹ V/m² that passed our other checks, our DFT code's and VASP's sizes differed by over a quarter at 17 of 48 sites of Ni, against 4% of the sites of most other elements.", "At Ni, Zn1 and Zn2, a coarser mesh of k-points may change the gradient by up to a quarter, or by 0.04 × 10²¹ V/m² where it is small.", "Where the asymmetry is near 1, Vzz's sign and axis say little."]}, "run_times": {"this_property": ["Our DFT code, r²SCAN single point with electric field gradients (19 atoms, 686 k-points): 2.5 min on 4 vCPUs (Intel Xeon).", "Our DFT code, r²SCAN single point with electric field gradients on a coarser k-mesh as a check (19 atoms, 320 k-points): 55 s on 4 vCPUs (Intel Xeon).", "Our DFT code, r²SCAN single point (19 atoms, 320 k-points): 11 s on 16 vCPUs (AMD EPYC).", "Together these used 16 vCPU-minutes."]}}